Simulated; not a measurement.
{"formula": "Sn4SbTe5", "space_group": "I4/m", "property": "Mössbauer parameters", "of": {"nucleus": "121Sb"}, "method": {"name": "r²SCAN+rVV10", "program": "dft", "known_error": "In our tests its isomer shifts missed 16 measured ones by 0.5 mm/s on average, and its quadrupole couplings missed 83 measured ones of various elements, three of them Sb's, by 10% in the median."}, "notes": ["The parameters are for atoms at rest. Velocities are for the γ ray of 37.13 keV. The coupling is eQVzz, for the ground level's tabulated quadrupole moment Q of −543 mb (Stone, IAEA, INDC(NDS)-0833, 2021).", "The isomer shift is against InSb, from the density at the nucleus by a straight line that is fitted to the measured shifts of 16 sites. In our tests that line put InSb itself at +0.47 mm/s, and not at zero. How well it ranks similar crystals hasn't been tested.", "Spin–orbit coupling is left out, which can move the gradients at and beside Sn, Sb and Te. In our tests it moved some heavy elements' by next to nothing, and Bi's in Bi₂Se₃ by over half."], "caution": "Some of these results are doubtful; see the notes after them.", "structure": {"cell": {"a": 9.959, "c": 6.342}, "sites": [["Sn", "8h", 0.1998, 0.4007, 0], ["Sb", "2a", 0, 0, 0], ["Te", "2b", 0, 0, 0.5], ["Te", "8h", 0.0989, 0.7024, 0]], "relaxed_in": "r²SCAN+rVV10", "starting_structure": "a calculated one from the Alexandria database"}, "values": {"sites": {"Sb": {"isomer_shift_mm_per_s": -5.15, "quadrupole_coupling_mm_per_s": 7.35, "Vzz_1e21_V_per_m2": -16.8, "asymmetry": 0, "Vzz_axis": "along c (towards a neighbouring Te)"}}}, "ground_state": {"method": "r²SCAN+rVV10", "program": "dft", "energy_above_hull_meV_per_atom": 53, "magnetic_order": "none"}, "notes_on_the_results": {"notes": ["At Sb, a coarser mesh of k-points changes the quadrupole coupling by 0.60 mm/s.", "By Löwdin's projections, Sb's valence shell holds 1.92 s and 2.95 p electrons, of which the p orbital along the axis of Vzz holds 1.09 electrons, and the two across it 0.93 each on average. These counts move charge from anions to cations, so they compare only between sites with like neighbours, and to about 0.03 electron. In our tests an imbalance of under 0.2 electron followed the gradient poorly. In a few test crystals an s electron was worth about −19 mm/s of shift, and a p electron +1."]}, "run_times": {"this_property": ["r²SCAN+rVV10 single point with electric field gradients, 2 runs (10 atoms): 15 s (640 k-points) and 26 s (1,296 k-points) on 16 vCPUs (AMD EPYC).", "r²SCAN+rVV10 single point (10 atoms, 320 k-points): 16 s on 16 vCPUs (AMD EPYC).", "Together these used 15 vCPU-minutes."]}}